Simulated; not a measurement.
{"series": "on bare Ta(110): WCl₅ loses one Cl after another, the first as it arrives from the gas", "what_changes": "the number of ligands already lost", "about": "These values are gathered from the members' own records, and the series may have further members that aren't given here. A pair of members is compared in the methods that have both. The methods disagree on it if two put it in opposite orders, each by more than any stated margin, and it's otherwise too close to tell if one is within that margin. Signs are counted likewise. A percentage is null where the mean size is within the margin. Agreement between methods doesn't show that they're right.", "quantities": [{"quantity": "the reaction energy, in eV", "methods_and_checks": [{"for": ["0"], "about": "Plane-wave PAW DFT on slabs in the DFT code, with no zero-point terms. A learned potential proposed the structures, r²SCAN+rVV10 converged them, and any other method is a single point on those. This sort of step missed our check against measurements. Against 10 barriers from the gas to the dissociation of H₂, CH₄ and NH₃ on elemental metals, derived from experiments, r²SCAN+rVV10 was off by 0.34 eV on average (55% of their mean size), and too low in 9. Of 24 differences over 0.3 eV between those cases, r²SCAN+rVV10 had the right sign in 24, and was off by 0.26 eV (35%) on average. Most of the references are for a rigid face, where ours relaxes. That of H₂ on Ru is on the way in from the gas, where ours is a later saddle. No precursor was checked. RPBE has no dispersion term, so can put a state that dispersion binds, as it does a large adsorbed molecule, far too high. The methods' agreement is therefore also counted without it."}, {"for": ["1"], "about": "Plane-wave PAW DFT on slabs in the DFT code, with no zero-point terms. A learned potential proposed the structures, r²SCAN+rVV10 converged them, and any other method is a single point on those. This sort of step hasn't been checked against measurements. Where 17 of our saddles' energies from the gas were set against experiments, mostly for small molecules on silicon and metals, r²SCAN+rVV10 was off by 0.38 eV on average (70% of their mean size), and too low in 16. On the same structures the error was 0.30 eV (55%) in rev-vdW-DF2, 0.28 eV (51%) in RPBE. RPBE has no dispersion term, so can put a state that dispersion binds, as it does a large adsorbed molecule, far too high. The methods' agreement is therefore also counted without it."}], "members": [{"member": "0", "note": "Its own record lists a doubt.", "r²SCAN+rVV10": -8.78, "rev-vdW-DF2": -7.65, "RPBE": -5.19}, {"member": "1", "note": "Its own record lists a doubt. It counts from a metastable form of the surface, which other members may not.", "r²SCAN+rVV10": -0.6, "rev-vdW-DF2": -0.58, "RPBE": -0.63}], "agreement": {"margin": 0.03, "all methods but RPBE": {"on_each_member's_sign": {"agree": 2, "disagree": 0}, "on_each_pair's_order": {"agree": 1, "disagree": 0}}, "all methods": {"on_each_member's_sign": {"agree": 2, "disagree": 0}, "on_each_pair's_order": {"agree": 1, "disagree": 0}}, "rev-vdW-DF2 against r²SCAN+rVV10": {"on_each_member's_sign": {"agree": 2, "disagree": 0}, "on_each_pair's_order": {"agree": 1, "disagree": 0}, "mean_difference": 0.575, "mean_absolute_difference_as_percent_of_the_mean_size": 12.3, "mean_absolute_difference_in_changes_between_members_as_percent_of_their_mean_size": 13.6}, "RPBE against r²SCAN+rVV10": {"on_each_member's_sign": {"agree": 2, "disagree": 0}, "on_each_pair's_order": {"agree": 1, "disagree": 0}, "mean_difference": 1.78, "mean_absolute_difference_as_percent_of_the_mean_size": 38.6, "mean_absolute_difference_in_changes_between_members_as_percent_of_their_mean_size": 44.3}}}]}